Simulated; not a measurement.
{"material": "amorphous C₆₁Si₃₃H₆ at 2.788 g/cm³", "nominal_atomic_percent": {"C": 61.0, "H": 6.0, "Si": 33.0}, "how_its_cells_were_made": "Learned potentials (NEPs) cooled 6 melts of about 103 atoms (starting temperature 4000 K) at 8.7 to 8.8 K/ps, at the stated density. Of several coolings of each, the amorphous one of lowest energy was annealed by the learned potential PET-MAD. The amorphous ones were 4 from the NEP fitted to PBEsol. VASP, in r²SCAN+rVV10 without spin, then relaxed each glass's atoms at 0 K. Springs hindered gas molecules from forming while it was hot. The density is an input. So fast a quench leaves far more dangling bonds than a real film has, and the composition may really crystallise or unmix.", "cell": "Number 3 of 4. One cell's values scatter about the glass's.", "atoms_in_the_cell": {"C": 63, "H": 6, "Si": 34}, "structure": {"method": "A learned potential's quench, last relaxed in r²SCAN+rVV10 by our DFT code.", "cubic_cell_side_angstrom": 10.076, "positions_angstrom": {"C": [[2.86, 1.35, 7.01], [9.67, 7.64, 3.28], [9.31, 9.41, 0.05], [4.67, 3.43, 4.86], [3.39, 5.16, 1.54], [6.85, 5.09, 5.68], [10.06, 1.81, 0.07], [1.52, 9.78, 3.3], [7.15, 7.65, 9.79], [7.81, 6.21, 5.3], [6.47, 5.29, 2.65], [8.15, 0.24, 7.68], [5.19, 6.39, 9.4], [4.09, 4.9, 7.34], [8.63, 8.55, 3.96], [5.75, 7.71, 9.28], [9.52, 2.7, 2.84], [7.27, 5.89, 1.44], [7.02, 4.98, 0.28], [3.91, 2.92, 9.33], [7.3, 2.72, 9.44], [9.76, 0.83, 4.57], [1.96, 5.29, 8.89], [3.58, 5.57, 6.0], [5.92, 5.23, 9.54], [2.76, 0.01, 9.89], [2.66, 2.08, 1.95], [5.77, 7.7, 3.31], [9.17, 6.38, 9.28], [5.25, 6.18, 3.13], [3.42, 7.93, 7.78], [1.73, 7.49, 0.63], [4.3, 0.54, 4.16], [2.21, 2.77, 6.78], [6.43, 8.3, 1.98], [0.4, 4.83, 1.39], [9.09, 9.56, 5.03], [0.16, 6.6, 3.94], [9.3, 0.59, 0.58], [0.76, 7.19, 6.87], [8.16, 2.35, 5.61], [9.46, 1.96, 5.49], [7.6, 3.64, 0.41], [6.45, 1.91, 2.65], [9.36, 0.37, 2.08], [2.37, 8.68, 3.55], [5.36, 0.22, 8.76], [8.19, 7.29, 8.88], [7.12, 1.49, 4.97], [6.84, 3.02, 8.06], [9.05, 3.96, 3.51], [9.03, 1.34, 3.21], [0.66, 8.51, 7.71], [9.64, 4.63, 6.78], [7.52, 1.15, 3.45], [2.95, 8.56, 4.93], [0.74, 9.89, 2.06], [6.08, 8.75, 5.97], [7.04, 7.29, 1.11], [1.23, 0.76, 4.3], [1.53, 3.87, 4.34], [3.99, 6.19, 2.24], [3.71, 9.51, 1.04]], "H": [[9.79, 9.07, 5.71], [0.03, 1.88, 9.05], [6.0, 1.29, 1.86], [5.04, 3.23, 5.89], [9.0, 0.91, 7.49], [0.96, 9.41, 7.13]], "Si": [[6.2, 3.54, 1.84], [5.27, 3.93, 8.4], [7.84, 3.85, 6.67], [2.98, 3.89, 5.39], [3.49, 0.54, 2.55], [6.89, 1.2, 8.56], [1.39, 2.41, 3.31], [3.6, 6.24, 8.48], [2.59, 7.25, 6.22], [0.58, 3.27, 5.96], [1.56, 1.02, 0.79], [9.44, 3.27, 1.09], [2.75, 0.4, 5.47], [0.14, 8.25, 1.36], [5.21, 8.67, 7.74], [5.12, 5.25, 4.95], [4.8, 8.87, 4.57], [9.04, 8.87, 8.41], [0.48, 4.95, 3.28], [9.14, 6.03, 0.98], [7.8, 9.51, 2.65], [3.03, 7.87, 1.91], [2.77, 3.82, 8.17], [5.38, 9.19, 0.31], [7.11, 7.7, 4.71], [7.49, 10.04, 5.99], [3.9, 3.35, 1.12], [9.61, 6.27, 5.72], [2.08, 8.55, 9.03], [0.38, 5.78, 8.07], [5.46, 1.93, 4.25], [3.72, 1.14, 8.65], [1.84, 5.63, 0.59], [7.68, 4.9, 3.99]]}}, "density": {"method": "It's an input.", "g_per_cm3": 2.79}, "pressure": {"method": "The static pressure at that density, in r²SCAN+rVV10 by our DFT code.", "known_error": "It was within 1.5 GPa of VASP's in 19 films. It depends on the quench, and isn't a prediction of a deposited film's stress.", "gpa": 2.2}, "thermal_conductivity": {"method": "Calculated by the harmonic theory of Allen and Feldman, in r²SCAN+rVV10 without spin, by our plane-wave PAW DFT code. That relaxed the cell's atoms again at its volume, to 0.003 eV/Å, and found its force constants by perturbation theory, at 500 eV and the k-point (¼, ¼, ¼). They were interpolated to 4×4×4 wavevectors. The long-ranged forces of the Born charges are left out in this cell, where the filled and empty levels at that k-point, which may be a defect's, lie within 0.5 eV, and the levels there are smeared by 0.05 eV. A mode's diffusivity sums its couplings to the others by the heat flux, and we gave that sum's delta function a Gaussian's standard deviation of 2 meV, which is four spacings of the lower half of the modes. The modes have Bose–Einstein statistics, and the structure is frozen at every temperature. Anharmonicity, the long free paths of sound waves, any electrons' heat and a film's interfaces are left out.", "known_error": "It failed its check, and can read far too low. For 17 films of silicon nitride, silicon and carbon at room temperature, it gave a median 0.7 of the measured value, and 0.4 to 1.0 for eight in ten. It told them apart no better than one constant does. Hydrogenated silicon came out at a third of the measured value, and a bulk diamond-like carbon at under a tenth. Three carbon films read 0.8 to 1.5 at room temperature, and 0.4 to 0.9 at 100 K.", "cautions": ["Some of these results are doubtful; see the notes after them."], "at_300_k_w_per_m_k": 1.29, "along_x_y_and_z_at_300_k_w_per_m_k": [1.31, 1.41, 1.16], "by_temperature_w_per_m_k": {"100 K": 0.503, "150 K": 0.805, "200 K": 1.03, "250 K": 1.18, "300 K": 1.29, "400 K": 1.43, "500 K": 1.5, "600 K": 1.55}, "notes_on_the_results": {"cautions": ["In this cell, halving or doubling the Gaussian changes the value at 300 K by 15%.", "In this cell, halving or doubling the Gaussian changes the value at 100 K by 32%."]}}, "notes_on_the_results": {"remarks": ["2 of the 6 melts ended with crystallites or stacked layers, and are left out."]}, "run_times": ["r²SCAN+rVV10 relaxation, perturbation theory and Allen–Feldman sums in our DFT code (103 atoms): 460 s on 16 vCPUs (AMD EPYC)."]}